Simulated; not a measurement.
{"formula": "Ti(SO4)2", "space_group": "R3", "property": "electric field gradients and quadrupole couplings", "method": {"name": "r²SCAN", "program": "dft", "known_error": "In our tests on 74 crystals, 83 quadrupole couplings of various elements lay typically 10% from the measured ones, and within 25% four times in five, though small ones can be far off."}, "notes": ["The gradients are for atoms at rest. Vzz is the tensor's principal value of largest size. A coupling is the size of eQVzz/h, for the isotope's tabulated quadrupole moment Q (Stone, IAEA, INDC(NDS)-0833, 2021). A site's number counts its element's sites in the structure's order.", "The remaining notes are on the crystal's structure and ground state.", "The gap in r²SCAN is typically 20 to 30% too narrow, by our tests."], "caution": "The crystal's structure or ground state is in some doubt; see the notes after the results.", "structure": {"cell": {"a": 8.34, "c": 22.113}, "sites": [["Ti", "3a", 0, 0, 0], ["Ti", "3a", 0, 0, 0.2105], ["Ti", "3a", 0, 0, 0.4967], ["S", "9b", 0.0109, 0.2835, 0.1045], ["S", "9b", 0.0491, 0.6706, 0.272], ["O", "9b", 0.0066, 0.1866, 0.4425], ["O", "9b", 0.0214, 0.8193, 0.5482], ["O", "9b", 0.052, 0.2055, 0.1595], ["O", "9b", 0.0753, 0.2178, 0.0513], ["O", "9b", 0.082, 0.5091, 0.4341], ["O", "9b", 0.1571, 0.7031, 0.9234], ["O", "9b", 0.1773, 0.7477, 0.3201], ["O", "9b", 0.1847, 0.7375, 0.6179]], "relaxed_in": "r²SCAN", "starting_structure": "a calculated one from the Materials Project"}, "values": {"sites": {"Ti1": {"Vzz_1e21_V_per_m2": 0.63, "asymmetry": 0.0, "Vzz_axis": "along c", "isotope": "49Ti", "quadrupole_coupling_size_MHz": 3.77, "highest_NQR_line_MHz": 0.807}, "Ti2": {"Vzz_1e21_V_per_m2": 0.69, "asymmetry": 0.0, "Vzz_axis": "along c", "isotope": "49Ti", "quadrupole_coupling_size_MHz": 4.14, "highest_NQR_line_MHz": 0.887}, "Ti3": {"Vzz_1e21_V_per_m2": -1.11, "asymmetry": 0.0, "Vzz_axis": "along c", "isotope": "49Ti", "quadrupole_coupling_size_MHz": 6.6, "highest_NQR_line_MHz": 1.41}, "S1": {"Vzz_1e21_V_per_m2": -5.31, "asymmetry": 0.28, "isotope": "33S", "quadrupole_coupling_size_MHz": 8.92, "highest_NQR_line_MHz": 4.52}, "S2": {"Vzz_1e21_V_per_m2": -5.06, "asymmetry": 0.14, "isotope": "33S", "quadrupole_coupling_size_MHz": 8.49, "highest_NQR_line_MHz": 4.26}, "O1": {"Vzz_1e21_V_per_m2": 14.1, "asymmetry": 0.12, "isotope": "17O", "quadrupole_coupling_size_MHz": 8.71, "highest_NQR_line_MHz": 2.61}, "O2": {"Vzz_1e21_V_per_m2": 14.5, "asymmetry": 0.08, "isotope": "17O", "quadrupole_coupling_size_MHz": 8.98, "highest_NQR_line_MHz": 2.69}, "O3": {"Vzz_1e21_V_per_m2": 14.1, "asymmetry": 0.12, "isotope": "17O", "quadrupole_coupling_size_MHz": 8.71, "highest_NQR_line_MHz": 2.61}, "O4": {"Vzz_1e21_V_per_m2": 14.2, "asymmetry": 0.16, "isotope": "17O", "quadrupole_coupling_size_MHz": 8.8, "highest_NQR_line_MHz": 2.63}, "O5": {"Vzz_1e21_V_per_m2": 11.3, "asymmetry": 0.05, "isotope": "17O", "quadrupole_coupling_size_MHz": 6.98, "highest_NQR_line_MHz": 2.09}, "O6": {"Vzz_1e21_V_per_m2": 14.0, "asymmetry": 0.13, "isotope": "17O", "quadrupole_coupling_size_MHz": 8.64, "highest_NQR_line_MHz": 2.58}, "O7": {"Vzz_1e21_V_per_m2": 11.4, "asymmetry": 0.1, "isotope": "17O", "quadrupole_coupling_size_MHz": 7.06, "highest_NQR_line_MHz": 2.11}, "O8": {"Vzz_1e21_V_per_m2": 14.3, "asymmetry": 0.1, "isotope": "17O", "quadrupole_coupling_size_MHz": 8.85, "highest_NQR_line_MHz": 2.65}}}, "ground_state": {"method": "r²SCAN", "program": "dft", "energy_above_hull_meV_per_atom": 13, "magnetic_order": "none"}, "notes_on_the_results": {"notes": ["The remaining notes are on the crystal's structure and ground state.", "The crystal lies 13 meV per atom above another structure of this formula, one from our own calculations in space group P-3."]}, "run_times": {"this_property": ["r²SCAN single point with electric field gradients (33 atoms, 98 k-points): 14 s on 16 vCPUs (AMD EPYC)."]}}